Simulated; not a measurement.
{"material": "amorphous BeHfO₃ on 4H-SiC", "family": "amorphous insulators on GaN and silicon carbide", "design": {"channel": "4H-SiC", "host": "Hf", "guest": "Be", "share": 0.5, "nitrogen": 0}, "what": "band alignment of amorphous BeHfO₃ on 4H-SiC(0001)", "method": "The line-up is the mean of 10 stacks in r²SCAN, and the insulator's edges are the median of 6 vibrating cells in dielectric-dependent PBE0. All were quenched with the learned potential PET-MAD. The channel's edges are HSE06's, with spin–orbit coupling. The code is our DFT code, but for the channel's lattice and spin–orbit shift and the permittivity, which are VASP's. The interfaces are abrupt, with no interlayer. A stack has a gap if r²SCAN gives it over 0.3 eV at its one k-point. The others are averaged in, and the barriers are unsound if they are the majority. The optical permittivity is from r²SCAN in VASP.", "check_against_measurements": {"summary": "Barriers for holes were compared with 18 photoemission values from three groups, mostly of simple oxides on GaN. A change of insulator within one group's values was 0.63 eV off, against 1.03 eV for predicting no change, but among the metal oxides alone it was hardly better than predicting no change. Barriers for electrons failed the same check (1.6 eV off, no better than no change), and oxynitrides, the interface's own dipole and the other properties are unchecked.", "properties": {"barrier for holes": {"bar": "missed, with an error in a change of 0.63 eV, where 0.5 was allowed and predicting no change gives 1.03", "least_change_taken_as_resolved": "0.65 eV"}}, "failed": {"barrier for electrons": "an error in a change of 1.63 eV, against a bar of 0.50 and 1.60 for predicting no change"}}, "known_limit": "Against 12 measured cases on GaN and SiC, ten of this method's conduction edges were within about 0.8 eV, as often high as low. MgO's was about 3 eV too low, and that of an oxide of Al and Ti 1.5 eV too high. So a change in the barrier for electrons between insulators was no better than predicting none.", "caveats": ["By our own rule, a cell is partly crystallised if its cations' strongest Bragg peak is over half a perfect crystal's. Glassy ones have 0.15 to 0.4 of it, and some lie between.", "The hybrid's gaps of these glasses can miss those of real films by about 2 eV either way. Silica's is 9.9 eV against a measured 8.9 (Afanas'ev and Stesmans, 2000), and MgO's barriers on GaN are 2.3 eV for holes and 0.1 for electrons, against a measured 1.2 and 2.8 (Supardan and colleagues, 2019)."], "against_photoemission": "This very pair wasn't compared. In the check's Al₂Hf₂O₇ on 4H-SiC, the insulator's conduction edge over the channel's valence edge is 0.24 eV below one group's measured value, and the barrier for holes is 1.01 eV above one group's measured value. In the check's HfO₂ on 4H-SiC, the insulator's conduction edge over the channel's valence edge is 0.23 eV above one group's measured value, and the barrier for holes is 0.57 eV above one group's measured value. This design may miss by another amount.", "percent_of_stacks_with_a_gap": 100.0, "channel_gap_ev": 3.137, "values": {"electron_barrier_ev": 1.177, "hole_barrier_ev": 2.231, "insulator_gap_ev": 6.545, "density_g_cm3": 7.036, "optical_permittivity": 3.651}, "standard_errors_of_sampling": {"electron_barrier_ev": 0.113, "hole_barrier_ev": 0.123, "insulator_gap_ev": 0.075, "density_g_cm3": 0.082, "optical_permittivity": 0.046}, "partly_crystallised_but_counted_with_the_rest": {"stacks": "0 of 10", "cells_of_the_glass": "0 of 6"}, "definitions": "The barrier for holes is the channel's valence edge less the insulator's, and that for electrons is the insulator's conduction edge less the channel's. By our own rule, the glass's valence edge passes over one filled level for every 20 anions, which in oxides usually puts it 0.2 to 0.7 eV under the highest, and with nitrogen can put it further. Its conduction edge passes over up to as many empty levels that are spread over fewer than ten atoms.", "run_times": ["r²SCAN and HSE06 on the channel's crystal in our DFT code (8 atoms): 8 s on 16 vCPUs (Intel Xeon).", "melt, quench and vibrations of the glass with PET-MAD, 6 runs (115 atoms): 3,082 to 3,896 s each on 4 vCPUs (AMD EPYC).", "r²SCAN relaxation of the glass in our DFT code, 6 runs (115 atoms): 161 to 520 s each on 16 vCPUs (AMD EPYC, Intel Xeon).", "levels of the glass in our DFT code, once with HSE06 and twice with dielectric-dependent PBE0, 6 runs (115 atoms): 367 to 739 s each on 16 vCPUs (AMD EPYC, Intel Xeon).", "melt and quench of the insulator on the channel with PET-MAD, 10 runs (290 atoms): 1,060 to 2,230 s each on 16 vCPUs (AMD EPYC, Intel Xeon).", "r²SCAN relaxation of the stack in our DFT code, 10 runs (386 atoms): 201 to 643 s each on 16 vCPUs (AMD EPYC, Intel Xeon)."]}